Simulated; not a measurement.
{"material": "amorphous Nb₀.₇Mg₀.₃O₂.₀₅ on monolayer MoS₂", "family": "amorphous insulators on monolayer channels", "design": {"channel": "MoS2", "host": "Nb", "guest": "Mg", "share": 0.3, "nitrogen": 0}, "what": "one periodic stack of amorphous Nb₀.₇Mg₀.₃O₂.₀₅ and monolayer MoS₂, with two interfaces", "formula": "Mg11Mo12Nb26H8O80S24", "method": "A stack is periodic, with one perfect trigonal prismatic sheet of 12 formula units between the two faces of a film of the insulator. The film was melted and quenched alone by the learned potential PET-MAD, with every mass set to 25 u, and four hydrogens on each face, which extra anions balance (two H₂O in an oxide). Restraints kept it within 21 Å, the anions apart, and each hydrogen on an anion near its face. That potential, with D3's dispersion, laid the sheet on the film and set the stack's height. Then r²SCAN+rVV10 relaxed its atoms for up to about eight steps at Γ, and r²SCAN at one other k-point lined up the sheet and the film's middle by the potentials at their atoms. The insulator's edges are medians over 6 cells of the glass alone, which PET-MAD quenched and r²SCAN relaxed. They are from PBE0 with 1/ε∞ of exact exchange, in one snapshot of PET-MAD's zero-point and 300 K vibrations. The sheet is cut from the 2H crystal, as r²SCAN+rVV10 relaxes that. Its edges are the free sheet's in HSE06, each moved as spin–orbit coupling moves r²SCAN's. The code is our DFT code, but for the crystal, the spin–orbit shifts and the glass's ε∞, which are VASP's.", "check_against_measurements": {"summary": "This method failed its check, against 20 barriers for holes by photoemission on MoS₂ and WS₂ of one or more layers. A change of insulator was 1.31 eV off (root mean square), where 0.5 was allowed and predicting no change gives 1.28. The values were 1.0 eV off, and the worst, one each of TiO₂ and ZnO, 2.5 eV. Three changes of channel on silica were 0.95 eV off, against 0.57. Six conduction edges by internal photoemission were from 0.4 eV too low to 1.4 eV too high. These figures are from before hydrogen was tethered to the anions in the melt. The channel's gap, which the barrier for electrons subtracts, is unchecked, as are the density, the permittivity and the bonds.", "properties": {}}, "caveats": ["The barriers rest on the dipoles of the film's faces, which the potential and the assumed amount of hydrogen set, and the standard errors leave that out. The potential feels no long-range field, and nothing keeps a film unpolarised. So a stack's barriers are for the film's middle, between faces whose own can differ by 2 eV. An insulator that is grown on a sheet may meet it quite differently, and its screening of the sheet's gap isn't included.", "A stack has a gap if r²SCAN gives it over 0.3 eV at its one k-point. The others are averaged in, and the mean is unsound if they are the majority.", "By our own rule, a cell is partly crystallised if its cations' strongest Bragg peak is over half a perfect crystal's. Glassy ones have 0.15 to 0.4 of it, and some lie between.", "The hybrid's gaps of these glasses can miss those of real films by about 2 eV either way. Silica's is 9.9 eV against a measured 8.9 (Afanas'ev and Stesmans, 2000).", "The quick quench leaves defects in some films, such as molecules of water, or silicon with under four anions."], "this_stack": {"electron_barrier_ev": 1.155, "hole_barrier_ev": 2.3, "r2scan_gap_at_one_k_point_ev": 2.086}, "mean_of_all_stacks": {"electron_barrier_ev": 1.201, "hole_barrier_ev": 2.256, "percent_with_a_gap": 100.0}, "partly_crystallised": false, "strongest_bragg_peak_of_the_cations": 0.279, "closest_pair_across_without_hydrogen": {"atoms": "S–O", "angstrom": 2.9}, "hydrogens_on_no_anion": 0, "oxygens_with_two_or_more_hydrogens": 1, "quench_ps": 14.7, "structure_from_learned_potential": {"lattice_angstrom": [[11.0, 0.0, 0.0], [-5.5, 9.526, 0.0], [0.0, 0.0, 24.832]], "sites_fractional": [["Mo", 0.1914, 0.6925, 0.0598], ["S", 0.8554, 0.3573, 0.9971], ["S", 0.8555, 0.3588, 0.121], ["Mo", 0.3559, 0.0243, 0.0591], ["S", 0.0237, 0.6912, 0.9968], ["S", 0.0237, 0.6934, 0.1212], ["Mo", 0.1898, 0.1905, 0.0589], ["S", 0.8561, 0.8576, 0.9963], ["S", 0.8563, 0.858, 0.1217], ["Mo", 0.3577, 0.5248, 0.0601], ["S", 0.0233, 0.1912, 0.9965], ["S", 0.0242, 0.1903, 0.1215], ["Mo", 0.523, 0.8582, 0.0594], ["S", 0.1925, 0.5265, 0.9982], ["S", 0.19, 0.5247, 0.1225], ["Mo", 0.5224, 0.3571, 0.0591], ["S", 0.1895, 0.0244, 0.9963], ["S", 0.1894, 0.0246, 0.1215], ["Mo", 0.6898, 0.6913, 0.0591], ["S", 0.3564, 0.3583, 0.9967], ["S", 0.3562, 0.3564, 0.122], ["Mo", 0.8564, 0.0243, 0.0591], ["S", 0.523, 0.6913, 0.9968], ["S", 0.5244, 0.6925, 0.1221], ["Mo", 0.6879, 0.19, 0.0593], ["S", 0.3565, 0.8578, 0.9967], ["S", 0.3575, 0.8596, 0.1224], ["Mo", 0.8556, 0.5251, 0.0589], ["S", 0.5224, 0.1909, 0.9965], ["S", 0.5217, 0.1907, 0.1219], ["Mo", 0.023, 0.8587, 0.0589], ["S", 0.6891, 0.5244, 0.9964], ["S", 0.6888, 0.5247, 0.1216], ["Mo", 0.0237, 0.3574, 0.0593], ["S", 0.6892, 0.0244, 0.9966], ["S", 0.6897, 0.0246, 0.1218], ["O", 0.0234, 0.0157, 0.72], ["O", 0.1909, 0.9362, 0.8098], ["O", 0.5313, 0.1841, 0.5578], ["Nb", 0.7966, 0.5938, 0.3828], ["O", 0.8639, 0.6878, 0.6268], ["O", 0.7792, 0.7916, 0.5401], ["Nb", 0.2631, 0.4665, 0.7391], ["Mg", 0.6903, 0.3746, 0.4733], ["O", 0.2073, 0.5286, 0.3623], ["O", 0.2065, 0.4634, 0.8119], ["O", 0.5793, 0.5169, 0.6289], ["Nb", 0.3198, 0.0535, 0.3872], ["O", 0.6525, 0.2226, 0.7701], ["O", 0.4148, 0.2477, 0.3787], ["O", 0.6211, 0.1241, 0.3532], ["O", 0.3254, 0.7515, 0.6842], ["Mg", 0.4484, 0.4312, 0.4148], ["Nb", 0.9723, 0.9672, 0.3405], ["Nb", 0.5021, 0.8978, 0.6856], ["Nb", 0.1092, 0.3354, 0.3826], ["O", 0.7472, 0.3902, 0.3975], ["O", 0.2323, 0.6574, 0.466], ["O", 0.5014, 0.3579, 0.4823], ["O", 0.4532, 0.6047, 0.7519], ["Nb", 0.4989, 0.9973, 0.5046], ["O", 0.5558, 0.4205, 0.7271], ["O", 0.792, 0.603, 0.4609], ["O", 0.7122, 0.3142, 0.2733], ["O", 0.372, 0.1614, 0.7501], ["O", 0.0888, 0.6097, 0.6182], ["Nb", 0.9905, 0.8783, 0.6548], ["O", 0.8237, 0.9985, 0.3], ["Mg", 0.1315, 0.4406, 0.6186], ["Mg", 0.3332, 0.0498, 0.5946], ["O", 0.5087, 0.8732, 0.4586], ["Nb", 0.8429, 0.6688, 0.5351], ["O", 0.3137, 0.8559, 0.3788], ["O", 0.8937, 0.2669, 0.3405], ["O", 0.6217, 0.5092, 0.351], ["O", 0.7451, 0.6718, 0.7281], ["Nb", 0.4495, 0.6186, 0.6058], ["O", 0.8977, 0.4285, 0.821], ["O", 0.7763, 0.027, 0.4116], ["Mg", 0.077, 0.7404, 0.2849], ["O", 0.0265, 0.8955, 0.2879], ["O", 0.5887, 0.011, 0.2571], ["O", 0.096, 0.3994, 0.5421], ["O", 0.2697, 0.7843, 0.2681], ["Nb", 0.0843, 0.508, 0.8513], ["O", 0.2429, 0.2912, 0.7308], ["Mg", 0.6455, 0.8218, 0.3988], ["O", 0.9327, 0.2, 0.7542], ["O", 0.0742, 0.1746, 0.3412], ["Nb", 0.5103, 0.3828, 0.556], ["O", 0.9168, 0.1003, 0.5351], ["Nb", 0.2707, 0.8248, 0.8156], ["O", 0.7242, 0.0473, 0.8405], ["O", 0.3377, 0.9035, 0.5458], ["Nb", 0.9031, 0.1123, 0.6894], ["O", 0.6582, 0.9126, 0.737], ["O", 0.569, 0.8068, 0.6328], ["O", 0.9522, 0.6425, 0.3445], ["O", 0.891, 0.2256, 0.224], ["Mg", 0.7601, 0.9403, 0.5745], ["O", 0.4681, 0.0283, 0.6509], ["Nb", 0.6649, 0.1896, 0.6107], ["O", 0.024, 0.2436, 0.6457], ["O", 0.8589, 0.9415, 0.6424], ["Mg", 0.5929, 0.3065, 0.3384], ["O", 0.1721, 0.697, 0.877], ["O", 0.1543, 0.1632, 0.8294], ["O", 0.9415, 0.5709, 0.2391], ["Nb", 0.6135, 0.589, 0.785], ["Nb", 0.3392, 0.6912, 0.4077], ["O", 0.4518, 0.4171, 0.8253], ["Nb", 0.9298, 0.2623, 0.5185], ["O", 0.6939, 0.4826, 0.8135], ["O", 0.6368, 0.0229, 0.5606], ["Mg", 0.3955, 0.3328, 0.6741], ["O", 0.8202, 0.8008, 0.3763], ["O", 0.7162, 0.4663, 0.5507], ["O", 0.3735, 0.052, 0.3134], ["O", 0.9741, 0.3058, 0.4392], ["O", 0.2418, 0.3415, 0.4241], ["Nb", 0.0908, 0.6438, 0.6892], ["O", 0.651, 0.7468, 0.8295], ["O", 0.1204, 0.4807, 0.704], ["Nb", 0.4253, 0.9059, 0.3051], ["Nb", 0.1791, 0.0923, 0.772], ["O", 0.0444, 0.3937, 0.9042], ["O", 0.1632, 0.674, 0.7739], ["Mg", 0.1874, 0.6974, 0.5399], ["O", 0.6649, 0.3335, 0.6537], ["O", 0.3265, 0.4768, 0.655], ["O", 0.4362, 0.8284, 0.8614], ["O", 0.7265, 0.0959, 0.6631], ["O", 0.5012, 0.8101, 0.344], ["O", 0.0985, 0.8194, 0.7001], ["O", 0.4675, 0.5293, 0.5433], ["O", 0.4187, 0.0701, 0.4529], ["O", 0.477, 0.179, 0.8582], ["O", 0.129, 0.9731, 0.6095], ["O", 0.3674, 0.2504, 0.6026], ["Nb", 0.5385, 0.2825, 0.7919], ["O", 0.4423, 0.9067, 0.7707], ["Nb", 0.7687, 0.1852, 0.4034], ["O", 0.8955, 0.5354, 0.7042], ["Nb", 0.6043, 0.8882, 0.8091], ["O", 0.0269, 0.7333, 0.5304], ["Nb", 0.7571, 0.177, 0.2798], ["Mg", 0.8135, 0.2256, 0.8016], ["O", 0.1268, 0.9903, 0.3913], ["O", 0.4717, 0.63, 0.4188], ["O", 0.3163, 0.6424, 0.5773], ["O", 0.8365, 0.3022, 0.5785], ["Nb", 0.7261, 0.5256, 0.6756], ["O", 0.7254, 0.2115, 0.4779], ["H", 0.9353, 0.3109, 0.2036], ["H", 0.9289, 0.5704, 0.2007], ["H", 0.8583, 0.4883, 0.2542], ["H", 0.7526, 0.9159, 0.2818], ["H", 0.4243, 0.7974, 0.8984], ["H", 0.4267, 0.1964, 0.8861], ["H", 0.8321, 0.4657, 0.815], ["H", 0.3551, 0.3919, 0.8312]]}, "structure_after_r2scan": {"lattice_angstrom": [[11.0, 0.0, 0.0], [-5.5, 9.526, 0.0], [0.0, 0.0, 24.832]], "sites_fractional": [["Mo", 0.2147, 0.7308, 0.0622], ["S", 0.8805, 0.3971, 0.9993], ["S", 0.8811, 0.3972, 0.1238], ["Mo", 0.3812, 0.0637, 0.0617], ["S", 0.0481, 0.7308, 0.9991], ["S", 0.0481, 0.7317, 0.1249], ["Mo", 0.215, 0.2304, 0.0616], ["S", 0.8813, 0.8973, 0.9987], ["S", 0.8809, 0.8974, 0.1247], ["Mo", 0.3814, 0.5639, 0.0622], ["S", 0.0481, 0.2299, 0.999], ["S", 0.049, 0.2301, 0.1241], ["Mo", 0.5476, 0.897, 0.0616], ["S", 0.2161, 0.5652, 0.9997], ["S", 0.2141, 0.5634, 0.1252], ["Mo", 0.548, 0.3971, 0.0618], ["S", 0.2147, 0.0637, 0.9987], ["S", 0.2148, 0.064, 0.1246], ["Mo", 0.7145, 0.7307, 0.0616], ["S", 0.3815, 0.3976, 0.9989], ["S", 0.3815, 0.3967, 0.1248], ["Mo", 0.8811, 0.0637, 0.0617], ["S", 0.5473, 0.7301, 0.9987], ["S", 0.5483, 0.7311, 0.1247], ["Mo", 0.7136, 0.2296, 0.0618], ["S", 0.3805, 0.8966, 0.9988], ["S", 0.3817, 0.8976, 0.1249], ["Mo", 0.8811, 0.5646, 0.0618], ["S", 0.5477, 0.2303, 0.9988], ["S", 0.5476, 0.23, 0.1249], ["Mo", 0.0478, 0.8976, 0.0618], ["S", 0.7145, 0.5638, 0.9987], ["S", 0.7142, 0.5643, 0.1246], ["Mo", 0.0485, 0.397, 0.0616], ["S", 0.7143, 0.0637, 0.9986], ["S", 0.7135, 0.0625, 0.1243], ["O", 0.0152, 0.0051, 0.7186], ["O", 0.1861, 0.929, 0.8053], ["O", 0.5209, 0.1708, 0.5569], ["Nb", 0.7891, 0.5855, 0.3823], ["O", 0.8568, 0.6759, 0.6254], ["O", 0.7743, 0.782, 0.5393], ["Nb", 0.2573, 0.4603, 0.7394], ["Mg", 0.6811, 0.3636, 0.4722], ["O", 0.1992, 0.5145, 0.3602], ["O", 0.2006, 0.4571, 0.8117], ["O", 0.5754, 0.5098, 0.6268], ["Nb", 0.3126, 0.0416, 0.386], ["O", 0.6466, 0.2146, 0.7695], ["O", 0.4063, 0.2358, 0.3777], ["O", 0.6114, 0.1137, 0.3517], ["O", 0.3183, 0.7374, 0.6844], ["Mg", 0.4387, 0.4195, 0.4144], ["Nb", 0.9659, 0.9558, 0.3388], ["Nb", 0.4949, 0.8859, 0.6848], ["Nb", 0.1006, 0.3232, 0.3816], ["O", 0.7389, 0.3789, 0.3967], ["O", 0.2224, 0.6427, 0.4636], ["O", 0.4923, 0.3461, 0.4823], ["O", 0.45, 0.5975, 0.7522], ["Nb", 0.4901, 0.9843, 0.5031], ["O", 0.5483, 0.4125, 0.7256], ["O", 0.7843, 0.5917, 0.4605], ["O", 0.7039, 0.3073, 0.2736], ["O", 0.3644, 0.1568, 0.7432], ["O", 0.0829, 0.5994, 0.6178], ["Nb", 0.9819, 0.8673, 0.6534], ["O", 0.8149, 0.9866, 0.3], ["Mg", 0.1244, 0.4287, 0.6185], ["Mg", 0.3237, 0.0363, 0.5929], ["O", 0.4981, 0.8579, 0.4582], ["Nb", 0.8356, 0.6571, 0.5347], ["O", 0.3092, 0.8464, 0.3779], ["O", 0.8857, 0.2553, 0.3393], ["O", 0.6131, 0.4998, 0.3516], ["O", 0.7414, 0.662, 0.7269], ["Nb", 0.442, 0.606, 0.6057], ["O", 0.8916, 0.4157, 0.824], ["O", 0.762, 0.0166, 0.4123], ["Mg", 0.0683, 0.7288, 0.2827], ["O", 0.0199, 0.886, 0.2856], ["O", 0.5834, 0.0041, 0.2555], ["O", 0.0844, 0.3949, 0.5413], ["O", 0.2633, 0.772, 0.2671], ["Nb", 0.0821, 0.5059, 0.8523], ["O", 0.2307, 0.2827, 0.7315], ["Mg", 0.6378, 0.8114, 0.3973], ["O", 0.9223, 0.1866, 0.7541], ["O", 0.0654, 0.1619, 0.34], ["Nb", 0.5025, 0.3697, 0.5561], ["O", 0.913, 0.0934, 0.5346], ["Nb", 0.2664, 0.8187, 0.8143], ["O", 0.715, 0.0352, 0.8403], ["O", 0.3286, 0.8894, 0.544], ["Nb", 0.8934, 0.1, 0.6893], ["O", 0.6547, 0.9047, 0.7359], ["O", 0.5615, 0.7957, 0.6321], ["O", 0.943, 0.6329, 0.343], ["O", 0.8897, 0.2375, 0.2241], ["Mg", 0.7551, 0.9314, 0.5728], ["O", 0.4579, 0.0134, 0.6494], ["Nb", 0.6554, 0.176, 0.6094], ["O", 0.0144, 0.2321, 0.6458], ["O", 0.8506, 0.9307, 0.6414], ["Mg", 0.5855, 0.2984, 0.3378], ["O", 0.1671, 0.6964, 0.8759], ["O", 0.1488, 0.1529, 0.8279], ["O", 0.9331, 0.5558, 0.2389], ["Nb", 0.61, 0.5801, 0.7839], ["Nb", 0.3309, 0.6794, 0.4057], ["O", 0.4458, 0.4055, 0.824], ["Nb", 0.9212, 0.2527, 0.5172], ["O", 0.6858, 0.469, 0.8119], ["O", 0.6297, 0.0124, 0.5594], ["Mg", 0.3822, 0.3128, 0.6761], ["O", 0.8126, 0.7906, 0.3755], ["O", 0.7083, 0.4539, 0.5499], ["O", 0.3627, 0.0386, 0.3118], ["O", 0.9655, 0.2946, 0.438], ["O", 0.2318, 0.3287, 0.4238], ["Nb", 0.083, 0.6332, 0.6886], ["O", 0.652, 0.7385, 0.8282], ["O", 0.1132, 0.4707, 0.7036], ["Nb", 0.4188, 0.8963, 0.3033], ["Nb", 0.1719, 0.0835, 0.7698], ["O", 0.0543, 0.4022, 0.9074], ["O", 0.1585, 0.6666, 0.7731], ["Mg", 0.1788, 0.6806, 0.5379], ["O", 0.6533, 0.3211, 0.6524], ["O", 0.3207, 0.4648, 0.6554], ["O", 0.4281, 0.807, 0.8584], ["O", 0.7166, 0.0842, 0.6623], ["O", 0.4949, 0.8006, 0.3425], ["O", 0.0904, 0.8087, 0.6986], ["O", 0.455, 0.5133, 0.5432], ["O", 0.4156, 0.0608, 0.4515], ["O", 0.452, 0.1551, 0.8519], ["O", 0.1195, 0.9612, 0.6075], ["O", 0.3602, 0.2386, 0.6033], ["Nb", 0.5287, 0.2718, 0.789], ["O", 0.4375, 0.8956, 0.7692], ["Nb", 0.7596, 0.1767, 0.4018], ["O", 0.8868, 0.5226, 0.7032], ["Nb", 0.5997, 0.8759, 0.8081], ["O", 0.0188, 0.7185, 0.5296], ["Nb", 0.7496, 0.1707, 0.2781], ["Mg", 0.8062, 0.2151, 0.8023], ["O", 0.1197, 0.9764, 0.3897], ["O", 0.4635, 0.6188, 0.4172], ["O", 0.309, 0.6295, 0.577], ["O", 0.827, 0.29, 0.5783], ["Nb", 0.7178, 0.5133, 0.674], ["O", 0.7189, 0.2029, 0.4776], ["H", 0.9905, 0.2999, 0.2256], ["H", 0.9442, 0.5143, 0.2063], ["H", 0.8516, 0.4761, 0.2564], ["H", 0.7349, 0.9014, 0.2869], ["H", 0.4189, 0.7803, 0.8958], ["H", 0.39, 0.1656, 0.8766], ["H", 0.8276, 0.4535, 0.8159], ["H", 0.349, 0.38, 0.8302]]}, "definitions": "The barrier for holes is the channel's valence edge less the insulator's, and that for electrons is the insulator's conduction edge less the channel's. By our own rule, the glass's valence edge passes over one filled level for every 20 anions, which in oxides usually puts it 0.2 to 0.7 eV under the highest, and with nitrogen can put it further. Its conduction edge passes over up to as many empty levels that are spread over fewer than ten atoms.", "run_times": ["r²SCAN and HSE06 on the channel in our DFT code, 2 runs (3 to 12 atoms): 8 to 30 s each on 16 vCPUs (AMD EPYC, Intel Xeon).", "melt, quench and vibrations of the glass with PET-MAD, 6 runs (104 atoms): 2,151 to 2,569 s each on 4 vCPUs (AMD EPYC).", "r²SCAN relaxation of the glass in our DFT code, 6 runs (104 atoms): 253 to 961 s each on 16 vCPUs (AMD EPYC, Intel Xeon).", "levels of the glass in our DFT code, once with HSE06 and twice with dielectric-dependent PBE0, 6 runs (104 atoms): 271 to 392 s each on 16 vCPUs (AMD EPYC).", "melt and quench of the film with PET-MAD, 16 runs (125 atoms): 2,096 to 6,480 s each on 4 vCPUs (AMD EPYC).", "relaxation of the sheet on the film with PET-MAD and D3, 16 runs (161 atoms): 483 to 1,402 s each on 4 vCPUs (AMD EPYC).", "r²SCAN+rVV10 relaxation of the stack in our DFT code, 16 runs (161 atoms): 61 to 208 s each on 16 vCPUs (AMD EPYC, Intel Xeon)."]}